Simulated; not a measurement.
{"formula": "TiPd5Au2", "space_group": "I4/mmm", "property": "optical response and colour of a metal", "method": {"name": "r²SCAN", "program": "dft", "known_error": "In our tests on 21 metals, its reflectance near 633 nm missed the measured one by 4 percentage points in the median, but by 19 to 28 in copper, TiN and AuAl₂, and in an earlier test by 38 in VN."}, "notes": ["The spectrum is that of independent particles, without local fields or spin–orbit coupling. The free electrons' damping isn't calculated, but taken as 0.1 eV. The transitions between bands are smeared by 0.1 eV, and their lifetimes, which would smooth peaks and dips, are left out.", "A reflectance is a flat surface's at normal incidence, and the colour is that of its mirror reflection in daylight. They and ε are means over polarisations. The film is free-standing and has that mean ε, and the sunlight is AM1.5G. The sphere is far smaller than the wavelength, and a value for a range is a mean over photon energy.", "r²SCAN puts the filled d bands of Au too high, so any transitions from them begin too low, in a true metal by some tenths of an eV.", "The lowest plasmon is taken as the first energy at which ε₁ rises through zero with an ε₂ under 2, or under 5 if that zero is sharp."], "structure": {"cell": {"a": 4.006, "c": 15.461}, "sites": [["Ti", "2a", 0, 0, 0], ["Pd", "2b", 0, 0, 0.5], ["Pd", "8g", 0, 0.5, 0.1179], ["Au", "4e", 0, 0, 0.2521]], "relaxed_in": "r²SCAN", "starting_structure": "a guess, made by putting other elements into another crystal's structure, and relaxing or resizing it with learned potentials"}, "values": {"unscreened_plasma_energy_of_free_electrons_eV": 3.39, "least_unscreened_plasma_energy_over_polarisations_eV": 3.33, "polarisation_of_plasmon_and_onset": "none, as they are those of the mean ε", "lowest_plasmon_eV": null, "interband_onset_eV": null, "reflectance_percent": {"450 nm": 65, "550 nm": 67, "633 nm": 71, "650 nm": 71}, "permittivity_at_633_nm": {"ε1": -15, "ε2": 36}, "interband_ε2": {"0.5 eV": 60, "0.75 eV": 58, "1 eV": 62, "1.25 eV": 46, "1.5 eV": 42, "2 eV": 33, "3 eV": 16, "5 eV": 5.5}, "plasmonic_quality_−ε1/ε2_at_633_nm": 0.42, "colour_CIELAB": {"L*": 86, "a*": 1, "b*": 2, "C*": 3}, "sunlight_absorbed_by_an_opaque_piece_percent": 33, "daylight_through_a_10_nm_film_percent": 14, "width_of_hyperbolic_range_eV": 0.0, "absorption_of_a_small_sphere_in_water_um2_per_um3": {"400 to 700 nm": 11, "700 to 1350 nm": 2.8}, "mean_interband_ε2_from_800_to_2500_nm": 54}, "ground_state": {"method": "r²SCAN", "program": "dft", "energy_above_hull_meV_per_atom": 4, "magnetic_order": "none"}, "notes_on_the_results": {"notes": ["The free electrons' plasma energy is 3.39 eV (3.3 across c and 3.5 along c). The mean ε₁ first rises through zero at 0.41 eV, but with an ε₂ of 78 that is too damped to count as a plasmon. The mean ε has no plasmon up to 24 eV.", "Up to 8 eV, the mean ε₂ of the transitions between bands has a local peak of 53 at 1.7 eV. It is already over 1 at 0.3 eV, the lowest energy that is looked at, so no onset is given.", "At 633 nm, depending on the polarisation, it reflects 72% across c and 67% along c, a contrast of 5 points.", "The absorption of a small sphere of it in water has no strong, clear peak between 0.5 and 5 eV, but rises to 96 μm² per μm³ by 5 eV. The sphere's plasmon needs ε₁ near −3.5 and a small ε₂.", "From 7.73 eV to 8 eV, the highest that is looked at, ε₁ is negative for one polarisation and positive for another, and that is the widest of several such stretches. But to count as hyperbolic it has to be larger in size than ε₂ in both, and no such range is 0.05 eV wide. Within that stretch it comes nearest at 7.96 eV, where ε is −0.30 + 2.6i across c and 0.26 + 2.5i along c."]}, "run_times": {"this_property": ["r²SCAN single point with independent-particle optics (8 atoms, 512 k-points, 139 bands, k·p interpolation between the k-points): 2.3 min on 4 vCPUs (AMD EPYC)."]}}